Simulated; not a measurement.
{"formula": "VIrP", "space_group": "Pnma", "property": "refractive index and optical absorption", "method": {"name": "r²SCAN by independent particles, moved to HSE06's gap, without excitons, local fields, phonons or spin–orbit coupling", "program": "dft", "known_error": "We have no test on magnets, and in our tests on 54 other crystals with direct gaps over 1.2 eV, it missed the refractive index measured below the gap by 3% on average."}, "notes": ["Spin–orbit coupling, which is left out, may change the gap and this spectrum.", "HSE06 can open a false gap in a magnetic chalcogenide, pnictide or intermetallic compound of V, Cr, Fe, Co or Ni that is really a metal, or make a real gap far too wide: in one of our tests three times the measured one.", "The onsets share the error of HSE06's gap. In our tests on 44 magnetic insulators of 3d metals, HSE06 missed the measured gap, mostly an edge of absorption, by 0.7 eV on average, and was usually too wide.", "Coordinates of k are in the reciprocal axes of the conventional cell.", "The remaining notes are on the crystal's structure and ground state.", "The ground state's two gaps alone don't show whether spin–orbit coupling has inverted the bands.", "r²SCAN can choose the wrong magnetic order, or give one to a crystal that really has none."], "caution": "Some of these results are doubtful; see the notes after them.", "structure": {"cell": {"a": 6.172, "b": 3.766, "c": 6.973}, "sites": [["V", "4c", 0.028, 0.25, 0.1684], ["Ir", "4c", 0.1464, 0.25, 0.5666], ["P", "4c", 0.2585, 0.25, 0.8782]], "relaxed_in": "r²SCAN", "starting_structure": "a calculated one from the Alexandria database"}, "values": {"refractive_index_at_long_wavelengths": 5.25, "electronic_permittivity": 27.5, "refractive_index_at_589_nm": 5.06, "refractive_index_at_589_nm_by_polarisation": {"along a": 4.55, "along b": 5.04, "along c": 5.57}, "birefringence_at_long_wavelengths": 0.398, "birefringence_at_589_nm": 1.018, "abbe_number": null, "onset_of_direct_absorption_at_1_per_μm_eV": 0.93, "onset_above_band_gap_eV": 0.35, "onset_of_direct_absorption_at_10_per_μm_eV": 1.16, "direct_absorption_at_589_nm_per_μm": 58, "efficiency_of_an_ideal_solar_cell_0.5_μm_thick_by_direct_absorption_percent": 14.4}, "ground_state": {"method": "r²SCAN", "program": "dft", "energy_above_hull_meV_per_atom": 0, "magnetic_order": "antiferromagnetic"}, "notes_on_the_results": {"notes": ["Every transition is moved up by 0.43 eV, which makes the least direct gap 0.82 eV, as in HSE06. The band gap in HSE06 is 0.58 eV, and without phonons nothing is absorbed between the two.", "The transition across r²SCAN's least direct gap, at a point near k = (0, 0.1, 0), is weak: its Kane energy 2|p|²/m is 0.11 eV, as a mean over polarisations (0.34 along a, 0.00 along b and 0.00 along c). The first transition at that point whose mean Kane energy is 1 eV or more lies 2.22 eV higher.", "Some polarisation reaches 1 per μm at 0.82 eV, and at 1.02 eV all of them do, a spread of 0.20 eV. By axis, it is first reached at 0.82 eV along a, 1.01 eV along b and 1.02 eV along c.", "Up to 8 eV, the mean ε₂, smoothed, has a peak of 30 at 2.2 eV.", "Light of 589 nm lies above the direct gap, so the index there is the real part of a complex one, which we haven't tested and which can change fast with the wavelength. The mean index doesn't rise from 656 nm to 486, where it is 5.30 and 3.90, so it has no Abbe number.", "Sunlight (AM1.5G) offers 63.3 mA/cm² above the band gap of 0.58 eV, of which a film 500 nm thick on a mirror, with no reflection at its front, absorbs 51.2. With only the radiative loss of a perfect absorber with that gap, a film's efficiency would be 14.4%. That is as uncertain as the absorption near the edge.", "The shift exceeds the gap that it corrects, so the strength of the absorption near the edge is uncertain. Where that absorption is strong, the index is uncertain too, even at long wavelengths. In a magnet one shift for all transitions is crude, and those within an ion's own shell, which colour many such crystals, are missing. If p, d or f levels of Ir form a band edge, spin–orbit coupling mixes them, which can brighten a weak or forbidden transition, though not one that parity forbids, and can shrink the spread between polarisations.", "The remaining notes are on the crystal's structure and ground state.", "Calculated moments can open a gap as narrow as this crystal's in one that is really a metal, as r²SCAN's do in TaSe₂, though a real gap may also be wider."]}, "run_times": {"this_property": ["HSE06 single point with band energies, 4 runs (12 atoms, 54 k-points, spin-polarised): from 2.4 min (bands at 8 k-points) to 3.6 min (bands at 5 k-points) on 16 vCPUs, summing to 11 min.", "HSE06 single point (12 atoms, 54 k-points, spin-polarised): 49 s on 16 vCPUs (AMD EPYC).", "r²SCAN single point with independent-particle optics, 2 runs (12 atoms, 224 k-points, spin-polarised): 91 s (1 k-point for the optics, 55 empty bands) and 12 min (76 empty bands) on 4 vCPUs (AMD EPYC).", "Together these used 4.1 vCPU-hours."]}}